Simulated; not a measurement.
{"formula": "TaIr3Ga2", "space_group": "P4/mmm", "property": "Mössbauer parameters", "of": {"nucleus": "193Ir"}, "method": {"name": "r²SCAN", "program": "dft", "known_error": "These runs use's own PAW data, which differ from the ground state's."}, "notes": ["Spin–orbit coupling is left out, which can move the gradients at and beside Ta and Ir. In our tests it moved some heavy elements' by next to nothing, and Bi's in Bi₂Se₃ by over half."], "structure": {"cell": {"a": 2.917, "c": 10.178}, "sites": [["Ta", "1a", 0, 0, 0], ["Ir", "1d", 0.5, 0.5, 0.5], ["Ir", "2h", 0.5, 0.5, 0.1875], ["Ga", "2g", 0, 0, 0.3424]], "relaxed_in": "r²SCAN", "starting_structure": "a calculated one from the Alexandria database"}, "values": {"sites": {"Ir1": {"isomer_shift_mm_per_s": -1.14, "quadrupole_splitting_mm_per_s": 1.31, "Vzz_1e21_V_per_m2": 8.52, "asymmetry": 0, "Vzz_axis": "along c"}, "Ir2": {"isomer_shift_mm_per_s": 0.1, "quadrupole_splitting_mm_per_s": 0.73, "Vzz_1e21_V_per_m2": 4.76, "asymmetry": 0, "Vzz_axis": "along c"}}, "mean_isomer_shift_mm_per_s": -0.32}, "ground_state": {"method": "r²SCAN", "program": "dft", "energy_above_hull_meV_per_atom": 50, "magnetic_order": "none"}, "notes_on_the_results": {"notes": ["The parameters are for atoms at rest. Velocities are for the γ ray of 73 keV. The splitting has the sign of eQVzz, for the ground level's tabulated quadrupole moment Q of +751 mb (Stone, IAEA, INDC(NDS)-0833, 2021). A site's number counts its element's sites in the structure's order.", "By Löwdin's projections in the DFT code, Ir1's d orbitals hold 8.16 electrons, and dxy + dx²−y² − (dxz + dyz)/2 − dz² is −0.03, with z along the axis of Vzz; Ir2's d orbitals hold 8.04 electrons, and dxy + dx²−y² − (dxz + dyz)/2 − dz² is −0.05, with z along the axis of Vzz. These counts move charge from anions to cations, so they compare only between sites with like neighbours, and to about 0.03 electron. A positive imbalance makes Vzz more positive, but uneven p orbitals, which aren't counted, often outweigh it.", "The isomer shift is against Ir metal, from the density at the nucleus by a straight line that is fitted to the measured shifts of 7 sites. So few sites make the known error itself unsure, and five of them are complex ions, which we calculated in salts of our own choice."]}, "run_times": {"this_property": ["r²SCAN single point with electric field gradients (6 atoms, 4,500 k-points): 81 s on 4 vCPUs (Intel Xeon).", "r²SCAN single point with electric field gradients on a coarser k-mesh as a check (6 atoms, 2,312 k-points): 34 s on 4 vCPUs (Intel Xeon).", "r²SCAN single point (6 atoms, 972 k-points): 20 s on 4 vCPUs (Intel Xeon).", "Together these used 9.0 vCPU-minutes."]}}